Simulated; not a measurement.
{"formula": "Li4CoO4", "space_group": "P-1", "property": "electric field gradients and quadrupole couplings", "method": {"name": "r²SCAN+U (U = 2.3 eV on Co)", "program": "dft", "known_error": "In our tests on 74 crystals, none a known magnet or with a U, 83 quadrupole couplings lay typically 10% from the measured ones, but small ones can be far off, and in four salts with nearly degenerate d orbitals Fe's Mössbauer splittings were mostly 1.6 to 3 times too large."}, "notes": ["The gradients are for atoms at rest. Vzz is the tensor's principal value of largest size. A coupling is the size of eQVzz/h, for the isotope's tabulated quadrupole moment Q (Stone, IAEA, INDC(NDS)-0833, 2021). A site's number counts its element's sites in the structure's order.", "The gradients are those of the magnetic state, whose order, uneven filling of the orbitals or slight distortion can give a site a gradient or an asymmetry that the structure's symmetry forbids. Where it makes a site's atoms differ, the largest is given. An NQR line leaves out the hyperfine field of that order, which would split it.", "The remaining notes are on the crystal's structure and ground state.", "In our tests on oxides, the gap in r²SCAN with a U missed measured ones by 0.5 eV on average, and was about as often too wide as too narrow.", "r²SCAN+U can choose the wrong magnetic order, or give one to a crystal that really has none."], "caution": "Some of these results are doubtful; see the notes after them.", "structure": {"cell": {"a": 5.106, "b": 5.131, "c": 7.628, "alpha": 70.86, "beta": 82.96, "gamma": 68.38}, "sites": [["Li", "2i", 0.2203, 0.1104, 0.2067], ["Li", "2i", 0.2368, 0.9875, 0.5657], ["Li", "2i", 0.2451, 0.5785, 0.4144], ["Li", "2i", 0.2569, 0.7419, 0.9958], ["Co", "2i", 0.2208, 0.3375, 0.7697], ["O", "2i", 0.0033, 0.1178, 0.8064], ["O", "2i", 0.0171, 0.6937, 0.6227], ["O", "2i", 0.3394, 0.3428, 0.9764], ["O", "2i", 0.4926, 0.1991, 0.6129]], "relaxed_in": "r²SCAN+U (U = 2.3 eV on Co)", "starting_structure": "a calculated one from the Open Quantum Materials Database"}, "values": {"sites": {"Li1": {"Vzz_1e21_V_per_m2": -0.126, "asymmetry": 0.18, "isotope": "7Li", "quadrupole_coupling_size_MHz": 0.122, "highest_NQR_line_MHz": 0.061}, "Li2": {"Vzz_1e21_V_per_m2": 0.096, "asymmetry": 0.82, "isotope": "7Li", "quadrupole_coupling_size_MHz": 0.093, "highest_NQR_line_MHz": 0.051}, "Li3": {"Vzz_1e21_V_per_m2": 0.114, "asymmetry": 0.48, "isotope": "7Li", "quadrupole_coupling_size_MHz": 0.111, "highest_NQR_line_MHz": 0.057}, "Li4": {"Vzz_1e21_V_per_m2": -0.194, "asymmetry": 0.5, "isotope": "7Li", "quadrupole_coupling_size_MHz": 0.188, "highest_NQR_line_MHz": 0.098}, "Co": {"Vzz_1e21_V_per_m2": -5.51, "asymmetry": 0.36, "Vzz_axis": "towards a neighbouring O", "isotope": "59Co", "quadrupole_coupling_size_MHz": 55.9, "highest_NQR_line_MHz": 11.8}, "O1": {"Vzz_1e21_V_per_m2": 3.77, "asymmetry": 0.53, "isotope": "17O", "quadrupole_coupling_size_MHz": 2.33, "highest_NQR_line_MHz": 0.667}, "O2": {"Vzz_1e21_V_per_m2": 3.91, "asymmetry": 0.49, "isotope": "17O", "quadrupole_coupling_size_MHz": 2.42, "highest_NQR_line_MHz": 0.696}, "O3": {"Vzz_1e21_V_per_m2": 3.34, "asymmetry": 0.08, "isotope": "17O", "quadrupole_coupling_size_MHz": 2.07, "highest_NQR_line_MHz": 0.619}, "O4": {"Vzz_1e21_V_per_m2": 4.31, "asymmetry": 0.24, "isotope": "17O", "quadrupole_coupling_size_MHz": 2.67, "highest_NQR_line_MHz": 0.791}}}, "ground_state": {"method": "r²SCAN+U", "program": "dft", "energy_above_hull_meV_per_atom": 54, "magnetic_order": "antiferromagnetic", "kind_of_order_is_decided_in_this_method": false}, "notes_on_the_results": {"notes": ["By Löwdin's projections, Co's d orbitals hold 6.88 electrons, and dxy + dx²−y² − (dxz + dyz)/2 − dz² is −0.05, with z along the axis of Vzz. These counts move charge from anions to cations, so they compare only between sites with like neighbours, and to about 0.03 electron. A positive imbalance makes Vzz more positive, but uneven p orbitals, which aren't counted, often outweigh it.", "Where the asymmetry is near 1, Vzz's sign and axis say little."]}, "run_times": {"this_property": ["r²SCAN+U single point with electric field gradients (36 atoms, 128 k-points, spin-polarised): 66 s on 16 vCPUs (Intel Xeon).", "r²SCAN+U single point (36 atoms, 128 k-points, spin-polarised): 82 s on 16 vCPUs (Intel Xeon).", "Together these used 39 vCPU-minutes."]}}